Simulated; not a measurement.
{"material": "amorphous Ga₀.₈Hf₀.₂O₁.₃₇N₀.₁₅ on GaN", "family": "amorphous insulators on GaN and silicon carbide", "design": {"channel": "GaN", "host": "Ga", "guest": "Hf", "share": 0.2, "nitrogen": 0.1}, "what": "band alignment of amorphous Ga₀.₈Hf₀.₂O₁.₃₇N₀.₁₅ on GaN(0001)", "method": "The line-up is the mean of 10 stacks in r²SCAN, and the insulator's edges are the median of 6 vibrating cells in dielectric-dependent PBE0. All were quenched with the learned potential PET-MAD. The channel's edges are HSE06's, with spin–orbit coupling. The code is our DFT code, but for the channel's lattice and spin–orbit shift and the permittivity, which are VASP's. The interfaces are abrupt, with no interlayer. A stack has a gap if r²SCAN gives it over 0.3 eV at its one k-point. The others are averaged in, and the barriers are unsound if they are the majority. The optical permittivity is from r²SCAN in VASP.", "check_against_measurements": {"summary": "Barriers for holes were compared with 18 photoemission values from three groups, mostly of simple oxides on GaN. A change of insulator within one group's values was 0.63 eV off, against 1.03 eV for predicting no change, but among the metal oxides alone it was hardly better than predicting no change. Barriers for electrons failed the same check (1.6 eV off, no better than no change), and oxynitrides, the interface's own dipole and the other properties are unchecked.", "properties": {"barrier for holes": {"bar": "missed, with an error in a change of 0.63 eV, where 0.5 was allowed and predicting no change gives 1.03", "least_change_taken_as_resolved": "0.65 eV"}}, "failed": {"barrier for electrons": "an error in a change of 1.63 eV, against a bar of 0.50 and 1.60 for predicting no change"}}, "known_limit": "Against 12 measured cases on GaN and SiC, ten of this method's conduction edges were within about 0.8 eV, as often high as low. MgO's was about 3 eV too low, and that of an oxide of Al and Ti 1.5 eV too high. So a change in the barrier for electrons between insulators was no better than predicting none.", "caveats": ["By our own rule, a cell is partly crystallised if its cations' strongest Bragg peak is over half a perfect crystal's. Glassy ones have 0.15 to 0.4 of it, and some lie between.", "The hybrid's gaps of these glasses can miss those of real films by about 2 eV either way. Silica's is 9.9 eV against a measured 8.9 (Afanas'ev and Stesmans, 2000), and MgO's barriers on GaN are 2.3 eV for holes and 0.1 for electrons, against a measured 1.2 and 2.8 (Supardan and colleagues, 2019)."], "against_photoemission": "This very pair wasn't compared. In the check's Ga₂O₃ on GaN, the insulator's conduction edge over the channel's valence edge is 0.38 eV below one group's measured value, and the barrier for holes is within 0.1 eV of one group's measured value. Nitrogen moves the valence edge, and this design may miss by another amount.", "percent_of_stacks_with_a_gap": 100.0, "channel_gap_ev": 3.154, "values": {"electron_barrier_ev": 0.604, "hole_barrier_ev": 0.749, "insulator_gap_ev": 4.507, "density_g_cm3": 5.94, "optical_permittivity": 3.749}, "standard_errors_of_sampling": {"electron_barrier_ev": 0.077, "hole_barrier_ev": 0.055, "insulator_gap_ev": 0.068, "density_g_cm3": 0.08, "optical_permittivity": 0.042}, "partly_crystallised_but_counted_with_the_rest": {"stacks": "0 of 10", "cells_of_the_glass": "0 of 6"}, "definitions": "The barrier for holes is the channel's valence edge less the insulator's, and that for electrons is the insulator's conduction edge less the channel's. By our own rule, the glass's valence edge passes over one filled level for every 20 anions, which in oxides usually puts it 0.2 to 0.7 eV under the highest, and with nitrogen can put it further. Its conduction edge passes over up to as many empty levels that are spread over fewer than ten atoms.", "run_times": ["r²SCAN and HSE06 on the channel's crystal in our DFT code (4 atoms): 11 s on 16 vCPUs (Intel Xeon).", "melt, quench and vibrations of the glass with PET-MAD, 6 runs (116 atoms): 2,248 to 2,426 s each on 4 vCPUs (AMD EPYC).", "r²SCAN relaxation of the glass in our DFT code, 6 runs (116 atoms): 146 to 1,427 s each on 16 vCPUs (AMD EPYC, Intel Xeon).", "levels of the glass in our DFT code, once with HSE06 and twice with dielectric-dependent PBE0, 6 runs (116 atoms): 472 to 779 s each on 16 vCPUs (AMD EPYC, Intel Xeon).", "melt and quench of the insulator on the channel with PET-MAD, 10 runs (303 atoms): 1,149 to 3,155 s each on 16 vCPUs (AMD EPYC, Intel Xeon).", "r²SCAN relaxation of the stack in our DFT code, 10 runs (393 atoms): 376 to 1,009 s each on 16 vCPUs (AMD EPYC, Intel Xeon)."]}